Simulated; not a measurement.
{"formula": "Na2Cu(CO3)2", "space_group": "P2_1/c", "property": "refractive index and optical absorption", "method": {"name": "r²SCAN by independent particles, moved to HSE06's gap, without excitons, local fields, phonons or spin–orbit coupling", "program": "dft", "known_error": "We have no test on magnets, and in our tests on 54 other crystals with direct gaps over 1.2 eV, it missed the refractive index measured below the gap by 3% on average."}, "notes": ["The onsets share the error of HSE06's gap. In our tests on nine magnetic oxides of copper, HSE06's gap was always wider than the measured one, by 1.4 eV on average.", "Coordinates of k are in the reciprocal axes of the conventional cell.", "The remaining notes are on the crystal's structure and ground state.", "r²SCAN can choose the wrong magnetic order, or give one to a crystal that really has none."], "caution": "Some of these results are doubtful; see the notes after them.", "structure": {"cell": {"a": 5.638, "b": 8.072, "c": 6.148, "beta": 115.17}, "sites": [["Na", "4e", 0.3632, 0.0923, 0.684], ["Cu", "2a", 0, 0, 0], ["C", "4e", 0.1934, 0.7319, 0.8698], ["O", "4e", 0.0214, 0.2227, 0.1196], ["O", "4e", 0.2144, 0.5751, 0.8264], ["O", "4e", 0.3776, 0.6681, 0.4036]], "relaxed_in": "r²SCAN", "starting_structure": "a measured one from the Crystallography Open Database"}, "values": {"refractive_index_at_long_wavelengths": 1.61, "electronic_permittivity": 2.59, "refractive_index_at_589_nm": 1.63, "refractive_index_at_589_nm_by_polarisation": {"perpendicular to the ab plane": 1.55, "along a": 1.62, "along b": 1.72}, "birefringence_at_long_wavelengths": 0.163, "birefringence_at_589_nm": 0.178, "abbe_number": 36, "onset_of_direct_absorption_at_1_per_μm_eV": 4.38, "onset_above_band_gap_eV": 0.65, "onset_of_direct_absorption_at_10_per_μm_eV": 4.51, "direct_absorption_at_589_nm_per_μm": 0, "efficiency_of_an_ideal_solar_cell_0.5_μm_thick_by_direct_absorption_percent": 0.0}, "ground_state": {"method": "r²SCAN", "program": "dft", "energy_above_hull_meV_per_atom": 0, "magnetic_order": "ferromagnetic", "kind_of_order_is_decided_in_this_method": false}, "notes_on_the_results": {"notes": ["Every transition is moved up by 2.28 eV, which makes the least direct gap 4.30 eV, as in HSE06. The band gap in HSE06 is 3.74 eV, and without a phonon or the flip of a spin nothing is absorbed between the two.", "The transition across r²SCAN's least direct gap, at the zone-boundary point k = (0.5, 0, 0), is forbidden or nearly so: its Kane energy 2|p|²/m is under 0.01 eV. The first transition at that point whose mean Kane energy is 1 eV or more lies 2.65 eV higher.", "Some polarisation reaches 1 per μm at 4.35 eV, and at 4.52 eV all of them do, a spread of 0.17 eV. The first polarisation lies along b and the last nearly perpendicular to the bc plane, 90° apart.", "Up to 11 eV, the mean ε₂, smoothed, has 6 peaks, of which the lowest in energy and the most prominent are 1.3 at 4.8 eV, 1.9 at 6.2 eV, 0.51 at 8.4 eV and 4.0 at 10.2 eV.", "The shift exceeds the gap that it corrects, so the strength of the absorption near the edge is uncertain. Where that absorption is strong, the index is uncertain too, even at long wavelengths. In a magnet one shift for all transitions is crude, and those within an ion's own shell, which colour many such crystals, are missing. Local fields, which are strong in a molecule or a molecular ion, would lower the index most along its bonds, and can halve the birefringence, though they hardly changed a carbonate's.", "The remaining notes are on the crystal's structure and ground state.", "The magnetic order is undecided, since the lowest states are too close to rank with confidence.", "The gap depends on the order: in r²SCAN and on the same k-points, another state, with opposed spins and no net moment, has a gap that is 0.09 eV wider.", "Without a U, the gap in r²SCAN of a compound with moments on an open d shell can be several times too narrow."]}, "run_times": {"this_property": ["HSE06 single point with band energies (22 atoms, 32 k-points, bands at 1 k-point, spin-polarised): 57 s on 16 vCPUs (AMD EPYC).", "r²SCAN single point with independent-particle optics, 2 runs (22 atoms, 180 k-points, spin-polarised): 30 s (1 k-point for the optics, 30 empty bands) and 10 min (59 empty bands) on 16 vCPUs (AMD EPYC).", "Together these used 3.1 vCPU-hours."]}}